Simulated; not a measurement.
{"formula": "C14H18BrNO3", "space_group": "P-1", "property": "electric field gradients and quadrupole couplings", "method": {"name": "r²SCAN+rVV10", "program": "dft", "known_error": "In our tests on 74 crystals, 83 quadrupole couplings of various elements lay typically 10% from the measured ones, and within 25% four times in five, though small ones can be far off."}, "notes": ["The gradients are for atoms at rest. Vzz is the tensor's principal value of largest size. A coupling is the size of eQVzz/h, for the isotope's tabulated quadrupole moment Q (Stone, IAEA, INDC(NDS)-0833, 2021). A site's number counts its element's sites in the structure's order.", "Our tests had no ²H, and no ¹⁴N in a molecule. Where water or a CH₃, NH₃ or NH₄ group turns, a measured coupling is an average, and can be far smaller.", "The remaining notes are on the crystal's structure and ground state.", "In a crystal of molecules, the gap in r²SCAN+rVV10 was typically 35 to 45% narrower than by G₀W₀ in our tests."], "caution": "Some of these results are doubtful; see the notes after them.", "structure": {"cell": {"a": 6.687, "b": 9.94, "c": 11.245, "alpha": 87.18, "beta": 79.14, "gamma": 72.99}, "sites": [["C", "2i", 0.0275, 0.3801, 0.3891], ["C", "2i", 0.0462, 0.2664, 0.301], ["C", "2i", 0.0783, 0.3079, 0.8538], ["C", "2i", 0.0695, 0.7572, 0.88], ["C", "2i", 0.125, 0.7326, 0.0974], ["C", "2i", 0.2085, 0.8587, 0.3116], ["C", "2i", 0.2182, 0.6857, 0.9653], ["C", "2i", 0.2405, 0.9064, 0.4185], ["C", "2i", 0.3118, 0.7195, 0.2723], ["C", "2i", 0.3717, 0.8162, 0.4881], ["C", "2i", 0.4289, 0.7222, 0.9276], ["C", "2i", 0.427, 0.8694, 0.9503], ["C", "2i", 0.4466, 0.6306, 0.3441], ["C", "2i", 0.4759, 0.6782, 0.4514], ["H", "2i", -0.0163, 0.1827, 0.3442], ["H", "2i", 0.0477, 0.422, 0.8567], ["H", "2i", 0.0984, 0.4602, 0.3457], ["H", "2i", 0.0906, 0.8468, 0.1005], ["H", "2i", 0.1103, 0.3332, 0.4627], ["H", "2i", 0.1382, 0.2733, 0.7597], ["H", "2i", 0.1054, 0.9317, 0.2588], ["H", "2i", 0.1385, 0.5701, 0.5713], ["H", "2i", 0.2028, 0.2588, 0.906], ["H", "2i", 0.1636, 1.0143, 0.4474], ["H", "2i", 0.2095, 0.2212, 0.2555], ["H", "2i", 0.2541, 0.5717, 0.9565], ["H", "2i", 0.2843, 0.9464, 0.9294], ["H", "2i", 0.3514, 0.562, 0.1543], ["H", "2i", 0.4218, 0.8812, 0.0472], ["H", "2i", 0.4215, 0.3919, 0.4938], ["H", "2i", 0.4283, 0.1106, 0.0991], ["H", "2i", 0.4692, 0.4766, 0.6864], ["O", "2i", 0.0415, 0.1218, 0.109], ["O", "2i", 0.0809, 0.6714, 0.7902], ["O", "2i", 0.4097, 0.3666, 0.1176], ["N", "2i", 0.2953, 0.6684, 0.1642], ["Br", "2i", 0.4079, 0.8844, 0.6357]], "relaxed_in": "r²SCAN+rVV10", "starting_structure": "a measured one from the Crystallography Open Database"}, "values": {"sites": {"C1": {"Vzz_1e21_V_per_m2": 0.63, "asymmetry": 0.22}, "C2": {"Vzz_1e21_V_per_m2": 5.15, "asymmetry": 0.12}, "C3": {"Vzz_1e21_V_per_m2": 0.71, "asymmetry": 0.13}, "C4": {"Vzz_1e21_V_per_m2": 3.31, "asymmetry": 0.94}, "C5": {"Vzz_1e21_V_per_m2": 2.28, "asymmetry": 0.79}, "C6": {"Vzz_1e21_V_per_m2": 1.87, "asymmetry": 0.22}, "C7": {"Vzz_1e21_V_per_m2": -0.87, "asymmetry": 0.34}, "C8": {"Vzz_1e21_V_per_m2": 2.71, "asymmetry": 0.16}, "C9": {"Vzz_1e21_V_per_m2": -2.73, "asymmetry": 0.82}, "C10": {"Vzz_1e21_V_per_m2": 3.57, "asymmetry": 0.72}, "C11": {"Vzz_1e21_V_per_m2": 5.42, "asymmetry": 0.17}, "C12": {"Vzz_1e21_V_per_m2": 0.77, "asymmetry": 0.99}, "C13": {"Vzz_1e21_V_per_m2": 1.7, "asymmetry": 0.25}, "C14": {"Vzz_1e21_V_per_m2": 2.56, "asymmetry": 0.18}, "H1": {"Vzz_1e21_V_per_m2": 2.71, "asymmetry": 0.09, "isotope": "2H", "quadrupole_coupling_size_MHz": 0.187, "highest_NQR_line_MHz": 0.145}, "H2": {"Vzz_1e21_V_per_m2": 2.75, "asymmetry": 0.03, "isotope": "2H", "quadrupole_coupling_size_MHz": 0.19, "highest_NQR_line_MHz": 0.144}, "H3": {"Vzz_1e21_V_per_m2": 2.8, "asymmetry": 0.02, "isotope": "2H", "quadrupole_coupling_size_MHz": 0.193, "highest_NQR_line_MHz": 0.146}, "H4": {"Vzz_1e21_V_per_m2": 2.62, "asymmetry": 0.02, "isotope": "2H", "quadrupole_coupling_size_MHz": 0.181, "highest_NQR_line_MHz": 0.136}, "H5": {"Vzz_1e21_V_per_m2": 2.81, "asymmetry": 0.03, "isotope": "2H", "quadrupole_coupling_size_MHz": 0.194, "highest_NQR_line_MHz": 0.147}, "H6": {"Vzz_1e21_V_per_m2": 2.78, "asymmetry": 0.02, "isotope": "2H", "quadrupole_coupling_size_MHz": 0.192, "highest_NQR_line_MHz": 0.145}, "H7": {"Vzz_1e21_V_per_m2": 2.84, "asymmetry": 0.1, "isotope": "2H", "quadrupole_coupling_size_MHz": 0.196, "highest_NQR_line_MHz": 0.152}, "H8": {"Vzz_1e21_V_per_m2": 2.85, "asymmetry": 0.03, "isotope": "2H", "quadrupole_coupling_size_MHz": 0.197, "highest_NQR_line_MHz": 0.149}, "H9": {"Vzz_1e21_V_per_m2": 2.8, "asymmetry": 0.02, "isotope": "2H", "quadrupole_coupling_size_MHz": 0.193, "highest_NQR_line_MHz": 0.146}, "H10": {"Vzz_1e21_V_per_m2": 2.9, "asymmetry": 0.07, "isotope": "2H", "quadrupole_coupling_size_MHz": 0.201, "highest_NQR_line_MHz": 0.154}, "H11": {"Vzz_1e21_V_per_m2": 2.77, "asymmetry": 0.08, "isotope": "2H", "quadrupole_coupling_size_MHz": 0.191, "highest_NQR_line_MHz": 0.147}, "H12": {"Vzz_1e21_V_per_m2": 2.65, "asymmetry": 0.01, "isotope": "2H", "quadrupole_coupling_size_MHz": 0.183, "highest_NQR_line_MHz": 0.138}, "H13": {"Vzz_1e21_V_per_m2": 2.75, "asymmetry": 0.04, "isotope": "2H", "quadrupole_coupling_size_MHz": 0.19, "highest_NQR_line_MHz": 0.144}, "H14": {"Vzz_1e21_V_per_m2": 3.17, "asymmetry": 0.23, "isotope": "2H", "quadrupole_coupling_size_MHz": 0.219, "highest_NQR_line_MHz": 0.177}, "H15": {"Vzz_1e21_V_per_m2": 2.76, "asymmetry": 0.03, "isotope": "2H", "quadrupole_coupling_size_MHz": 0.191, "highest_NQR_line_MHz": 0.145}, "H16": {"Vzz_1e21_V_per_m2": 2.89, "asymmetry": 0.06, "isotope": "2H", "quadrupole_coupling_size_MHz": 0.2, "highest_NQR_line_MHz": 0.153}, "H17": {"Vzz_1e21_V_per_m2": 2.77, "asymmetry": 0.04, "isotope": "2H", "quadrupole_coupling_size_MHz": 0.192, "highest_NQR_line_MHz": 0.146}, "H18": {"Vzz_1e21_V_per_m2": 2.83, "asymmetry": 0.1, "isotope": "2H", "quadrupole_coupling_size_MHz": 0.195, "highest_NQR_line_MHz": 0.151}, "O1": {"Vzz_1e21_V_per_m2": -14.7, "asymmetry": 0.01, "isotope": "17O", "quadrupole_coupling_size_MHz": 9.08, "highest_NQR_line_MHz": 2.72}, "O2": {"Vzz_1e21_V_per_m2": 14.6, "asymmetry": 0.34, "isotope": "17O", "quadrupole_coupling_size_MHz": 9.03, "highest_NQR_line_MHz": 2.65}, "O3": {"Vzz_1e21_V_per_m2": -17.5, "asymmetry": 0.27, "isotope": "17O", "quadrupole_coupling_size_MHz": 10.8, "highest_NQR_line_MHz": 3.2}, "N": {"Vzz_1e21_V_per_m2": -9.67, "asymmetry": 0.28, "isotope": "14N", "quadrupole_coupling_size_MHz": 4.78, "highest_NQR_line_MHz": 3.92}, "Br": {"Vzz_1e21_V_per_m2": 72.5, "asymmetry": 0.05, "Vzz_axis": "towards a neighbouring C", "isotope": "79Br", "quadrupole_coupling_size_MHz": 541, "highest_NQR_line_MHz": 271}}}, "ground_state": {"method": "r²SCAN+rVV10", "program": "dft", "energy_above_hull_meV_per_atom": 197, "magnetic_order": "none"}, "notes_on_the_results": {"notes": ["By Löwdin's projections, Br's p orbital along the axis of Vzz holds 1.22 electrons, and the two across it 1.95 each on average. These counts move charge from anions to cations, so they compare only between sites with like neighbours, and to about 0.03 electron. In our tests such counts followed large changes of a gradient, but not always those of about 10%.", "Where the asymmetry is near 1, Vzz's sign and axis say little.", "The remaining notes are on the crystal's structure and ground state.", "Its volume ends 9% smaller than in the measured structure from which it began. The calculation leaves out thermal and zero-point expansion."]}, "run_times": {"this_property": ["r²SCAN+rVV10 single point with electric field gradients (74 atoms, 60 k-points): 48 s on 16 vCPUs (Intel Xeon).", "r²SCAN+rVV10 single point (74 atoms, 60 k-points): 45 s on 16 vCPUs (AMD EPYC).", "Together these used 25 vCPU-minutes."]}}